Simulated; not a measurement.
{"step": "HCN* → CN* + H*", "face": "CoSi₂(111)", "about": "Part of a network of reactions for the thermal atomic layer deposition of CoSi2 on itself. The slab was cut from the crystal at rev-vdW-DF2's lattice (a = 5.349 Å), and is 10.7 Å thick, with its lowest 50% of atoms held and Si outermost. In rev-vdW-DF2 it had the lowest surface energy of 18 endings of 9 low-index faces that aren't polar, each in its smallest cell, at chemical potentials midway between those of the film's equilibria with its two neighbouring solids. In rev-vdW-DF2's tests of this slab with Cl, CO and an adatom, a finer k-mesh than the energies' moved an energy of adsorption by up to 0.02 eV (1.6%), a wider cell (where the site was the same) by 0.01 eV (1.2%), and more held layers by 0.09 eV (7.5%), where the percentages are of those energies' mean size.", "method": "Plane-wave PAW DFT in our DFT code. rev-vdW-DF2 made the structures and vibrations, from starts that learned potentials proposed, and r²SCAN+rVV10, optB88-vdW and RPBE are single points on those structures. optB88-vdW is close kin to rev-vdW-DF2, so their agreement shows little, and RPBE has no dispersion, so it binds large fragments too weakly. A star marks what is adsorbed. Each fragment is alone in its cell on a clean face, where a film that grows is crowded and rough. Energies are electronic, with no zero-point energy unless they say so. The slab is Co36Si72, with its lowest 54 atoms held, in a cell of 1.12 nm² by 25 Å, with a dipole correction. Its k-mesh is 2×2 shifted for structures and 3×3 shifted for energies, which are extrapolated from a Gaussian smearing of 0.2 eV. Each energy had a search for lower electronic states. rev-vdW-DF2's also tested for a magnet, and the other methods have spin only where it found one. Wavenumbers are with the slab held still, so by the reduced mass the stretch of a bond to one of its atoms is too low, by up to about half where that atom is much the lighter. Reactants and products are each at their lowest found, and apart, from runs that aren't among those timed here. Free molecules and solids were relaxed in rev-vdW-DF2 too, in cells and meshes of their own, and each method has one cutoff for them and the slab. Atoms count as bonded within 1.22 times the sum of their covalent radii plus 0.1 Å, and hollows of different stacking aren't told apart.", "search": "The learned potential PET-MAD began 18 scans and 40 guesses with the bonds half made, and refined the lowest, which it also tried at 24 other places. Another learned potential climbed from 32 copies of the lowest tops. DFT tried 3 of the lowest paths, and a lower one may exist. Moves between sites and conformers are taken to be faster than the step. One calculator jumped between all these structures, which is the likely cause of any warning on its trajectory's energy.", "known_errors": ["Against 15 barriers of small molecules on Ru, Rh, Ir and NiAl, derived from measurements (three are those of functionals that match molecular beams, one of them RPBE), the mean absolute error was 0.41 eV (46% of the mean size) in rev-vdW-DF2, 0.50 (55%) in r²SCAN+rVV10, 0.35 (39%) in optB88-vdW and 0.16 (18%) in RPBE. On average rev-vdW-DF2 put the 7 from the gas 0.56 eV (77%) too low, the 5 splittings on the surface 0.29 eV (31%) too low and the 3 recombinations 0.28 eV (22%) too high. In rev-vdW-DF2, 29 differences between them of over 0.2 eV (0.87 on average) were 58% off, and 86% had the right sign. So rev-vdW-DF2 missed our pass mark (0.2 eV and 25%, with differences under 50% off and 85% right in sign). RPBE met it. Trends between faces are barely tested. No measured case had a halogen, a precursor or a large ligand, or was on Mo or a silicide.", "A random 162 steps were searched again on PET-MAD alone, about three times as hard and from another seed. In rev-vdW-DF2 its top was over 0.1 eV lower (about 14% of a typical barrier) in 24, and that much higher in 11. Only 10 of the lower ones were converged saddles that lead to the products, and those were at most 0.5 eV lower.", "As a test of the program alone, VASP made r²SCAN+rVV10 single points on the same structures for 1099 steps of smaller fragments without spin. Its barriers differed from our DFT code's by a mean 0.004 eV (0.6% of their mean size), and by at most 0.03."], "outcome": "The top is a saddle that was converged on DFT's forces, with a negative curvature along its mode. DFT relaxations from its two sides gave the structures before and after it. Those could stop at 0.05 eV/Å, so either may be a shelf and no true minimum.", "top_above_the_reactants_eV": {"rev-vdW-DF2": 1.19, "r²SCAN+rVV10": 1.25, "optB88-vdW": 1.2, "RPBE": 1.23, "range": "0.06 eV, 5% of their mean size (0.06 eV without RPBE)"}, "top_above_the_free_molecule_eV": {"rev-vdW-DF2": -0.16, "r²SCAN+rVV10": -0.37, "optB88-vdW": -0.08, "RPBE": 0.52, "range": "0.89 eV, 315% of their mean size (0.29 eV without RPBE)", "signs": "differ, but only by RPBE's"}, "reaction_energy_eV": {"rev-vdW-DF2": 0.3, "r²SCAN+rVV10": 0.23, "optB88-vdW": 0.3, "RPBE": 0.26, "range": "0.07 eV, 26% of their mean size (0.07 eV without RPBE)", "signs": "agree"}, "rates": {"about": "By transition-state theory, at kT/h over the highest in free energy of the top and the two sides, with no tunnelling, diffusion or count of equivalent paths. Where two fragments meet, a constant is per site, and is to be multiplied by both coverages. The adsorbate's atoms vibrate harmonically on a rigid slab, with imaginary modes and those under 50 cm⁻¹ raised to that, which understates the entropy of what is loosely bound.", "°C": [200, 300, 400], "forward": {"rev-vdW-DF2_zero_point_change_to_the_top_eV": -0.16, "rev-vdW-DF2_prefactor_over_the_top_at_300_°C_per_s": "1.1e+13", "log10_rate_constant_per_s": {"rev-vdW-DF2": [2.0, 4.0, 5.4], "r²SCAN+rVV10": [1.3, 3.4, 4.9], "optB88-vdW": [1.9, 3.9, 5.4], "RPBE": [1.6, 3.7, 5.1], "range": [0.7, 0.6, 0.5], "range_without_RPBE": [0.7, 0.6, 0.5]}}, "backward": {"rev-vdW-DF2_zero_point_change_to_the_top_eV": -0.04, "rev-vdW-DF2_prefactor_over_the_top_at_300_°C_per_s": "5.7e+12", "log10_rate_constant_per_s": {"rev-vdW-DF2": [3.6, 5.2, 6.4], "r²SCAN+rVV10": [2.2, 4.1, 5.4], "optB88-vdW": [3.6, 5.3, 6.4], "RPBE": [2.9, 4.6, 5.8], "range": [1.4, 1.2, 1.0], "range_without_RPBE": [1.4, 1.2, 1.0]}}, "from_the_gas": {"about": "Of an ideal gas that is trapped at every collision, and then either leaves or takes this step, on 15 sites a nm².", "collisions_per_site_and_s_at_10_Pa": [16000.0, 14000.0, 13000.0], "log10_chance_per_collision": {"rev-vdW-DF2": [-1.3, -1.7, -1.9], "r²SCAN+rVV10": [0.0, -0.2, -0.5], "optB88-vdW": [-2.2, -2.4, -2.6], "RPBE": [-8.6, -7.7, -7.1], "range": [8.6, 7.5, 6.6], "range_without_RPBE": [2.2, 2.2, 2.1]}}}, "in_rev-vdW-DF2": {"apart": {"HCN*": "C to 1 Co and 1 Si; N to 1 Co and 1 Si", "CN*": "C to 1 Co and 1 Si; N to 1 Co and 1 Si", "H*": "H to 1 Co and 1 Si"}, "along_the_path": {"before": {"eV_against_the_top_on_the_structures_mesh": -1.19, "parting_C1–H2_Å": 1.1, "bonded": "C to 1 Co and 1 Si; N to 1 Co and 1 Si"}, "top": {"eV_against_the_top_on_the_structures_mesh": 0.0, "parting_C1–H2_Å": 1.62, "bonded": "C to 1 Co and 1 Si; H to 1 Si; N to 1 Co and 1 Si"}, "after": {"eV_against_the_top_on_the_structures_mesh": -0.63, "parting_C1–H2_Å": 3.04, "bonded": "C to 1 Co and 1 Si; H to 1 Si; N to 1 Co and 1 Si"}}, "at_the_top": {"bonds_to_the_slab_Å": {"C1–Si(s)": [1.98], "C1–Co(s)": [2.05], "H2–Si(s)": [1.67], "N3–Si(s)": [1.78], "N3–Co(s)": [2.1]}, "own_bonds_Å": {"C1–N3": 1.26}, "bader_charge_e": -1.71, "bader_charges_e": {"C1": 0.12, "H2": -0.31, "N3": -1.52}, "work_function_eV": {"clean": 5.15, "with_it": 5.11}, "d_band_centre_of_the_bonded_atoms_when_clean_eV": -1.26, "largest_move_of_a_slab_atom_Å": 0.15, "wavenumbers_cm-1": "1007i 233 340 387 428 449 870 1231 1537", "structure_Å": "C1 0.00 0.00 1.22; H2 0.07 1.61 1.40; N3 -1.22 -0.31 1.17; Co(s) -0.55 0.21 -0.74; Si(s) 1.44 -0.81 0.12; Si(s) -0.41 2.47 0.05; Si(s) -2.48 -0.93 0.08"}}, "notes": ["No barrier was sought between the gas and its adsorbed state."], "run_times": ["a search for a fragment's poses with the learned potential PET-MAD (111 atoms): 256 s on 16 vCPUs (AMD EPYC).", "a search for a step's saddles with the learned potential PET-MAD (111 atoms): 1,222 s on 16 vCPUs (AMD EPYC).", "rev-vdW-DF2 search for a saddle and its ends in our DFT code, with the learned potential PET-MAD choosing the steps (111 atoms): 738 s on 16 vCPUs (AMD EPYC).", "rev-vdW-DF2 relaxation of a slab in our DFT code (108 atoms): 32 s on 16 vCPUs (AMD EPYC).", "rev-vdW-DF2 single point on a slab in our DFT code, with a search for lower electronic states, 3 runs (108 to 111 atoms): 21 to 362 s each on 16 vCPUs (AMD EPYC).", "r²SCAN+rVV10 single point on a slab in our DFT code, with a search for lower electronic states, 2 runs (108 to 111 atoms): 135 to 192 s each on 16 vCPUs (AMD EPYC).", "optB88-vdW single point on a slab in our DFT code, with a search for lower electronic states, 2 runs (108 to 111 atoms): 38 to 90 s each on 16 vCPUs (AMD EPYC).", "RPBE single point on a slab in our DFT code, with a search for lower electronic states, 2 runs (108 to 111 atoms): 31 to 52 s each on 16 vCPUs (AMD EPYC).", "searches for saddles and their ends with a learned potential, and not DFT (111 atoms): 13 s on one shared H100.", "rev-vdW-DF2 force constants of an adsorbate by finite differences in our DFT code (111 atoms): 334 s on 16 vCPUs (AMD EPYC)."]}